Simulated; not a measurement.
{"formula": "InGaAl2Cl8", "space_group": "P-3m1", "property": "refractive index and optical absorption", "method": {"name": "r²SCAN+rVV10 by independent particles, moved to HSE06's gap, without excitons, local fields, phonons or spin–orbit coupling", "program": "dft", "known_error": "In our tests on 54 crystals with direct gaps over 1.2 eV, it missed the refractive index measured below the gap by 3% on average, while Abbe numbers were about a quarter too high, and absorption near the edge was often only half the measured."}, "notes": ["The onsets rest on HSE06's gap, which is too narrow in such halides, and leave out excitons, which lower a real edge and so take back part of that error. In our tests on five, that gap lay from 1.5 eV under the measured edge of absorption to 0.3 above it.", "The remaining notes are on the crystal's structure and ground state.", "The gap of a halide in r²SCAN+rVV10 is typically 25 to 35% too narrow, by our tests."], "values": {"refractive_index_at_long_wavelengths": 1.69, "electronic_permittivity": 2.86, "refractive_index_at_589_nm": 1.73, "refractive_index_at_589_nm_by_polarisation": {"across c": 1.71, "along c": 1.77}, "birefringence_at_long_wavelengths": 0.055, "birefringence_at_589_nm": 0.059, "abbe_number": 26, "onset_of_direct_absorption_at_1_per_μm_eV": 5.03, "onset_above_band_gap_eV": 0.32, "onset_of_direct_absorption_at_10_per_μm_eV": 5.51, "direct_absorption_at_589_nm_per_μm": 0, "efficiency_of_an_ideal_solar_cell_0.5_μm_thick_by_direct_absorption_percent": 0.0}, "structure": {"cell": {"a": 7.05, "c": 9.342}, "sites": [["In", "1a", 0, 0, 0], ["Ga", "1b", 0, 0, 0.5], ["Al", "2d", "1/3", "2/3", 0.1857], ["Cl", "2d", "1/3", "2/3", 0.9585], ["Cl", "6i", 0.1686, 0.8314, 0.2679]], "relaxed_in": "r²SCAN+rVV10", "starting_structure": "a calculated one from the Alexandria database"}, "ground_state": {"method": "r²SCAN+rVV10", "program": "dft", "energy_above_hull_meV_per_atom": 76, "magnetic_order": "none"}, "notes_on_the_results": {"notes": ["Every transition is moved up by 0.62 eV, which makes the least direct gap 4.88 eV, as in HSE06. The band gap in HSE06 is 4.71 eV, and without phonons nothing is absorbed between the two.", "The transition across r²SCAN+rVV10's least direct gap, at M, is weak: its Kane energy 2|p|²/m is 0.08 eV, as a mean over polarisations (0.06 across c and 0.10 along c). The first transition at that point whose mean Kane energy is 1 eV or more lies 0.73 eV higher.", "The polarisations' onsets lie close together: their spread, from where one reaches 1 per μm to where all do, is 0.03 eV.", "Up to 12 eV, the mean ε₂, smoothed by 0.1 eV, has peaks of 4.5 at 5.9 eV, 4.8 at 6.5 eV, 2.5 at 7.1 eV and 3.3 at 10.9 eV."]}, "run_times": {"this_property": ["HSE06 single point with band energies (12 atoms, 18 k-points, bands at 2 k-points): 24 s on 16 vCPUs (Intel Xeon).", "r²SCAN+rVV10 single point with independent-particle optics (12 atoms, 48 k-points, 114 bands, k·p interpolation between the k-points): 80 s on 4 vCPUs (Intel Xeon).", "r²SCAN+rVV10 single point with independent-particle optics (12 atoms, 48 k-points, 1 k-point for the optics, 33 empty bands): 42 s on 4 vCPUs (Intel Xeon).", "Together these used 15 vCPU-minutes."]}}